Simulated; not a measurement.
{"material": "amorphous SiO₂/largely crystalline HfO₂ with an oxide layer of Ge, at 3.6×10¹⁴ cations/cm²", "family": "thinner and thicker dipole layers between amorphous silica and largely crystalline hafnia", "design": {"dopant": "Ge", "codopant": null, "share": 50, "cations": 4}, "added_cations_1e14_per_cm2": {"Ge": 3.63}, "method": "Learned potentials made this structure. NEP89 quenched the two films, and PET-MAD relaxed them, and then, with every mass set to 25 u, melted the middle of the stack at 5000 K, held it at 3200 K for 4.5 ps, cooled it to 1400 K in 9 ps and then to 100 K, and relaxed it. r²SCAN at 500 eV (PAW, Γ point, dipole correction) then relaxed it for up to 12 steps, towards 0.12 eV/Å. Atoms tagged 0 stayed where the potentials put them, and those tagged 2 moved as one body. The undoped stacks' and crystalline oxides' values were calculated beforehand in the DFT code, with the same PAW files. A threshold shift is the vacuum step of a blank, which is the same stack with a layer of HfO₂, less this stack's. The blank's layer has as many cations as this one. What HSE06 adds to the blank is taken from a blank with eight. No cell was tested for whether bonds still join the silica to the hafnia.", "check_against_measurements": "At this dose the method failed its check. With La, Al and Y, mean shifts from the blank were 0.165 V off, where predicting no shift gives 0.166, though the three came out in the measured order. From the stack with no layer, which wasn't the check's zero, they were 0.05 V off. The measured values were interpolated or scaled from other doses, and the other elements and quantities are unchecked at this one. No measured shift was compared for Ge.", "limits": "There is no silicon channel, gate metal or fixed charge, and the layer was put at the interface by hand. The potentials have no explicit long-range electrostatics. PET-MAD's energies favour large dipoles more than r²SCAN's do, so it probably exaggerates differences between layers. The slab's free faces can set its gap. The melt's height is fixed by an assumed volume for each oxide, which the added thickness mostly repeats.", "note": "This is one small glass. Its step scatters from glass to glass by 0.6 to 1.2 V, depending on the layer, so only the mean of many is a prediction. A state's shares are as the DFT code divides it among the atoms, and another division would give other shares.", "zero_of_the_shifts": "The blank only adds HfO₂ to HfO₂, which should shift nothing, yet its vacuum step lies 0.21 ± 0.05 V from that of the stack with no layer, for an unknown cause. So the zero of these shifts is unsure by about that much, and those from the blank were mostly more negative than the measured ones.", "threshold_shift_of_all_cells_V": {"mean": 0.013, "standard_error": 0.075, "cells": 125, "mean_from_the_stack_with_no_layer": 0.232}, "r2SCAN": {"vacuum_step_hafnia_less_silica_eV": -2.945, "slab_gap_eV": 2.634, "highest_filled_state_shares": {"Si": 0.05, "O": 0.95, "Hf": 0.0, "Ge": 0.0}, "lowest_empty_state_shares": {"Si": 0.01, "O": 0.41, "Hf": 0.57, "Ge": 0.01}, "threshold_shift_V": 1.544, "largest_force_left_eV_per_angstrom": 0.103, "dopants": {"Ge": {"effective_coordination_number": 4.18, "oxygen_bond_angstrom": 1.77, "share_of_its_oxygens_on_Si": 0.44, "share_of_its_oxygens_on_Hf": 0.56}}, "Si_O_Si_bridges": 41, "oxygens_on_one_Si": 16, "O_O_bonds": 0}, "structure_from_the_learned_potentials": {"cell_angstrom": [10.5, 10.5, 28.0], "elements": "Si O O Si Si Si Si O O Si Si O Si O O O O O O Si O O Si O O O O Si O Si O Si O O O O O O Si O O O Si O Si O Si Si O Si O Si Si O O Si O O O O O O O Si O Si O O O O O O O O O Hf Hf Hf O O O Hf O Hf O Hf O Hf Hf Hf O O O Hf O O Hf Hf O O Hf Hf O O O Hf O O Hf O O Hf O O O O O Hf Hf O O Hf O O Hf O O Hf Hf O O O O O O O O O O O Hf O O O O Ge Ge Ge O O Ge O O O O O", "tags": "000110000011010101110110011001011111011101001111100011011110010010101010121212222212222122112112112121211122111211212122112212222111211211211122111111111111", "positions_angstrom": [[0.76, 0.581, 5.981], [4.452, 4.374, 8.147], [8.65, 3.185, 6.87], [2.879, 5.853, 14.552], [9.749, 5.003, 10.518], [4.683, 7.5, 6.68], [5.706, 1.906, 6.073], [0.191, 9.733, 6.688], [2.17, 0.05, 5.328], [8.631, 1.666, 6.281], [7.429, 7.663, 10.878], [6.013, 4.743, 10.182], [9.533, 9.768, 7.83], [10.133, 4.576, 14.235], [4.379, 6.017, 6.068], [4.897, 9.601, 14.55], [1.183, 1.844, 6.906], [1.925, 2.008, 11.184], [0.422, 4.437, 11.523], [3.946, 6.761, 18.795], [5.341, 3.475, 5.809], [5.684, 10.258, 9.503], [6.947, 4.867, 11.49], [3.704, 10.429, 7.583], [3.813, 7.754, 8.036], [3.709, 8.89, 10.484], [9.994, 6.552, 10.254], [9.352, 4.511, 7.474], [2.787, 3.875, 6.17], [3.549, 8.638, 14.548], [4.206, 8.718, 5.69], [0.762, 4.538, 13.084], [10.282, 9.558, 9.265], [8.453, 4.367, 11.269], [2.714, 9.204, 13.29], [4.982, 0.335, 11.957], [7.197, 1.58, 5.531], [6.216, 8.607, 11.412], [4.482, 4.89, 9.706], [7.165, 6.41, 11.91], [8.646, 0.603, 7.523], [3.632, 3.855, 10.632], [1.56, 3.396, 7.118], [2.054, 3.38, 8.663], [3.103, 7.691, 9.511], [3.93, 7.073, 14.331], [10.425, 8.197, 10.276], [2.773, 2.69, 9.952], [1.514, 7.757, 9.523], [7.62, 7.162, 7.829], [9.89, 1.242, 5.288], [4.726, 0.668, 8.614], [5.107, 9.592, 10.869], [1.963, 5.605, 13.225], [8.622, 8.436, 7.826], [1.855, 1.684, 12.736], [7.138, 7.041, 9.375], [3.746, 1.488, 9.568], [6.233, 3.878, 12.58], [9.582, 4.357, 9.07], [0.354, 4.46, 6.838], [0.641, 8.506, 11.725], [4.675, 0.869, 5.354], [4.265, 4.461, 6.522], [0.76, 0.573, 13.075], [3.661, 10.243, 5.958], [3.803, 6.304, 10.048], [8.454, 5.859, 7.245], [8.395, 2.453, 13.924], [5.608, 1.663, 7.69], [1.387, 3.024, 13.596], [6.298, 7.531, 6.942], [5.689, 3.45, 17.548], [6.56, 1.575, 22.71], [5.844, 1.752, 14.55], [5.122, 1.574, 21.184], [6.288, 1.442, 17.208], [10.378, 5.07, 21.18], [6.234, 10.323, 20.897], [9.005, 5.068, 22.648], [3.708, 6.83, 20.705], [10.372, 1.574, 21.181], [10.189, 1.581, 18.916], [5.12, 8.576, 21.19], [3.706, 10.327, 20.702], [7.707, 10.323, 22.282], [8.966, 3.314, 20.697], [6.31, 5.288, 16.946], [7.71, 6.822, 22.282], [7.711, 3.319, 22.28], [4.914, 6.8, 17.308], [4.052, 1.879, 16.644], [3.749, 8.579, 22.662], [1.072, 5.453, 17.451], [7.702, 5.012, 18.421], [8.96, 6.824, 20.698], [3.633, 10.417, 18.619], [8.732, 10.259, 18.562], [1.308, 8.574, 22.709], [10.208, 5.204, 19.087], [2.457, 6.824, 22.287], [8.82, 3.314, 18.454], [6.243, 3.322, 20.889], [2.4, 6.678, 18.385], [5.034, 10.187, 17.25], [3.886, 3.213, 18.526], [0.994, 3.322, 20.889], [6.566, 5.07, 22.71], [2.841, 2.811, 15.52], [7.437, 10.162, 16.973], [4.95, 1.495, 19.065], [2.459, 3.322, 22.283], [10.264, 7.009, 17.088], [4.548, 8.398, 19.045], [0.986, 6.824, 20.896], [7.443, 8.552, 18.997], [0.984, 10.325, 20.896], [8.844, 6.908, 18.567], [2.455, 10.325, 22.286], [9.001, 8.574, 22.652], [7.482, 7.036, 16.903], [9.747, 2.896, 15.3], [3.75, 1.574, 22.658], [3.716, 3.32, 20.701], [0.802, 8.657, 16.496], [6.235, 6.825, 20.899], [1.314, 5.071, 22.709], [10.371, 8.575, 21.182], [5.126, 5.071, 21.185], [1.81, 6.177, 15.722], [9.987, 8.61, 19.066], [1.826, 9.914, 17.932], [8.957, 10.325, 20.695], [4.571, 5.204, 19.092], [6.742, 4.526, 15.201], [6.561, 8.573, 22.712], [2.387, 1.664, 18.696], [10.144, 10.364, 17.022], [1.308, 1.577, 22.711], [7.594, 1.559, 18.797], [6.206, 8.536, 17.481], [3.679, 4.472, 14.861], [3.754, 5.073, 22.654], [9.0, 1.569, 22.655], [1.035, 1.868, 16.101], [4.834, 0.6, 13.644], [0.957, 9.313, 13.154], [0.952, 1.016, 17.74], [2.718, 8.803, 15.902], [8.162, 2.516, 16.598], [6.849, 3.214, 14.048], [2.498, 3.959, 17.264], [3.242, 1.494, 13.71], [10.145, 3.961, 16.976], [0.214, 8.811, 14.639], [8.781, 8.494, 10.91]]}, "structure_after_r2SCAN": {"cell_angstrom": [10.5, 10.5, 28.0], "elements": "Si O O Si Si Si Si O O Si Si O Si O O O O O O Si O O Si O O O O Si O Si O Si O O O O O O Si O O O Si O Si O Si Si O Si O Si Si O O Si O O O O O O O Si O Si O O O O O O O O O Hf Hf Hf O O O Hf O Hf O Hf O Hf Hf Hf O O O Hf O O Hf Hf O O Hf Hf O O O Hf O O Hf O O Hf O O O O O Hf Hf O O Hf O O Hf O O Hf Hf O O O O O O O O O O O Hf O O O O Ge Ge Ge O O Ge O O O O O", "tags": "000110000011010101110110011001011111011101001111100011011110010010101010121212222212222122112112112121211122111211212122112212222111211211211122111111111111", "positions_angstrom": [[0.76, 0.581, 5.981], [4.452, 4.374, 8.147], [8.65, 3.185, 6.87], [2.91, 5.98, 14.477], [9.752, 5.049, 10.492], [4.683, 7.5, 6.68], [5.706, 1.906, 6.073], [0.191, 9.733, 6.688], [2.17, 0.05, 5.328], [8.631, 1.666, 6.281], [7.439, 7.709, 10.882], [6.017, 4.794, 10.142], [9.533, 9.768, 7.83], [10.171, 4.693, 14.209], [4.379, 6.017, 6.068], [4.942, 9.702, 14.481], [1.183, 1.844, 6.906], [1.909, 2.057, 11.169], [0.427, 4.491, 11.498], [4.005, 6.88, 18.674], [5.341, 3.475, 5.809], [5.703, 10.249, 9.473], [6.938, 4.93, 11.448], [3.704, 10.429, 7.583], [3.813, 7.754, 8.036], [3.75, 8.878, 10.494], [10.014, 6.589, 10.218], [9.352, 4.511, 7.474], [2.787, 3.875, 6.17], [3.59, 8.758, 14.481], [4.206, 8.718, 5.69], [0.783, 4.646, 13.041], [10.272, 9.59, 9.27], [8.453, 4.445, 11.264], [2.725, 9.344, 13.257], [4.985, 0.4, 11.894], [7.197, 1.58, 5.531], [6.264, 8.687, 11.441], [4.475, 4.903, 9.692], [7.135, 6.46, 11.911], [8.646, 0.603, 7.523], [3.661, 3.846, 10.625], [1.56, 3.396, 7.118], [2.054, 3.38, 8.663], [3.112, 7.704, 9.511], [3.958, 7.194, 14.242], [10.444, 8.237, 10.271], [2.79, 2.695, 9.933], [1.528, 7.811, 9.539], [7.62, 7.162, 7.829], [9.89, 1.242, 5.288], [4.726, 0.668, 8.614], [5.134, 9.616, 10.85], [1.978, 5.717, 13.169], [8.622, 8.436, 7.826], [1.868, 1.775, 12.72], [7.146, 7.074, 9.385], [3.746, 1.472, 9.582], [6.218, 3.93, 12.528], [9.582, 4.357, 9.07], [0.354, 4.46, 6.838], [0.647, 8.564, 11.738], [4.675, 0.869, 5.354], [4.265, 4.461, 6.522], [0.759, 0.688, 13.106], [3.661, 10.243, 5.958], [3.767, 6.297, 10.049], [8.454, 5.859, 7.245], [8.46, 2.546, 13.844], [5.608, 1.663, 7.69], [1.414, 3.132, 13.574], [6.298, 7.531, 6.942], [5.783, 3.57, 17.506], [6.616, 1.69, 22.622], [5.901, 1.831, 14.482], [5.178, 1.688, 21.096], [6.349, 1.559, 17.11], [10.434, 5.184, 21.092], [6.29, 10.437, 20.809], [9.061, 5.182, 22.56], [3.764, 6.944, 20.617], [10.428, 1.688, 21.093], [10.265, 1.693, 18.841], [5.176, 8.69, 21.102], [3.762, 10.442, 20.614], [7.763, 10.437, 22.194], [9.022, 3.428, 20.609], [6.374, 5.391, 16.846], [7.766, 6.936, 22.194], [7.767, 3.433, 22.192], [4.961, 6.904, 17.195], [4.152, 2.035, 16.57], [3.805, 8.694, 22.574], [1.123, 5.546, 17.363], [7.783, 5.117, 18.318], [9.016, 6.938, 20.61], [3.7, 10.531, 18.531], [8.793, 10.368, 18.462], [1.364, 8.689, 22.621], [10.281, 5.316, 19.006], [2.513, 6.938, 22.199], [8.887, 3.409, 18.357], [6.299, 3.436, 20.801], [2.447, 6.808, 18.294], [5.103, 10.31, 17.172], [3.959, 3.33, 18.435], [1.05, 3.436, 20.801], [6.622, 5.184, 22.622], [2.906, 2.925, 15.448], [7.506, 10.271, 16.876], [5.005, 1.606, 18.987], [2.515, 3.436, 22.195], [10.301, 7.088, 17.012], [4.628, 8.494, 18.951], [1.042, 6.938, 20.808], [7.508, 8.662, 18.888], [1.04, 10.439, 20.808], [8.893, 7.003, 18.469], [2.511, 10.439, 22.198], [9.057, 8.688, 22.565], [7.534, 7.131, 16.813], [9.824, 2.976, 15.202], [3.806, 1.689, 22.57], [3.772, 3.435, 20.613], [0.896, 8.724, 16.46], [6.291, 6.939, 20.811], [1.37, 5.186, 22.621], [10.427, 8.689, 21.094], [5.182, 5.186, 21.098], [1.855, 6.329, 15.66], [10.057, 8.714, 18.979], [1.887, 10.021, 17.887], [9.013, 10.439, 20.607], [4.631, 5.334, 19.005], [6.812, 4.583, 15.131], [6.617, 8.687, 22.624], [2.463, 1.778, 18.593], [10.212, 10.459, 16.948], [1.364, 1.692, 22.623], [7.658, 1.662, 18.712], [6.279, 8.652, 17.361], [3.706, 4.602, 14.799], [3.81, 5.187, 22.566], [9.056, 1.683, 22.567], [1.121, 1.961, 16.034], [4.87, 0.696, 13.568], [0.967, 9.426, 13.129], [1.02, 1.115, 17.658], [2.801, 8.924, 15.862], [8.24, 2.608, 16.518], [6.905, 3.283, 13.962], [2.57, 4.086, 17.192], [3.278, 1.597, 13.668], [10.231, 4.033, 16.899], [0.279, 8.906, 14.632], [8.809, 8.502, 10.935]]}, "run_times": ["melt and quench of 2 cells with the learned potential PET-MAD, 64 runs (156 atoms): 2,518 to 5,607 s each on 4 vCPUs (AMD EPYC, Intel Xeon).", "r²SCAN relaxation, 128 runs (156 atoms): 89 to 1,239 s each on 16 vCPUs (AMD EPYC, Intel Xeon).", "HSE06 single point, 3 runs (156 atoms): 444 to 1,556 s each on 16 vCPUs (AMD EPYC, Intel Xeon)."]}